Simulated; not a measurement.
{"formula": "SrLaAuSeS2", "space_group": "Cmcm", "property": "large polarons", "method": {"name": "r²SCAN+rVV10, by Fröhlich's model and Feynman's solution of it, from the band masses, the Born charges and the vibrations at Γ, with the response to a field in r²SCAN", "program": "dft", "known_error": "In our tests on six simple semiconductors and halides, the electrons' coupling lay within 20% of the value that follows from measurements in five (listed by Devreese, arXiv:cond-mat/0004497) and was half of it in CuCl (whose measured phonon we took from memory), and holes, edges of d or f bands and compounds of Pb, Bi or Po weren't tested."}, "notes": ["Spin–orbit coupling is left out. Where an edge is made of the levels of Au or Se, other than s levels, it can change that carrier's mass severalfold, and the other values change with the mass.", "Masses are in electron masses, at the polar phonons' energy from each band edge, and α is the Fröhlich coupling. The model leaves out short-range forces, which can trap a carrier whatever its α.", "The remaining notes are on the crystal's structure and ground state.", "The gap in r²SCAN+rVV10 is typically 20 to 30% too narrow, by our tests."], "values": {"electron_frohlich_coupling": 1.23, "electron_polaron_binding_meV": 30, "electron_polaron_mass_m_e": 0.35, "hole_frohlich_coupling": 2.34, "hole_polaron_binding_meV": 58, "hole_polaron_mass_m_e": 1.9, "mean_longitudinal_polar_phonon_meV": 24}, "structure": {"cell": {"a": 4.129, "b": 13.545, "c": 10.956}, "sites": [["Sr", "4c", 0, 0.2349, 0.25], ["La", "4a", 0, 0, 0], ["Au", "4c", 0, 0.5293, 0.25], ["Se", "4c", 0, 0.9037, 0.25], ["S", "8f", 0, 0.3589, 0.57]], "relaxed_in": "r²SCAN+rVV10", "starting_structure": "a calculated one from the Open Quantum Materials Database"}, "ground_state": {"method": "r²SCAN+rVV10", "program": "dft", "energy_above_hull_meV_per_atom": 104, "magnetic_order": "none"}, "notes_on_the_results": {"notes": ["ε∞ is 6.47 and ε₀ is 16.9, and 1/ε∞ − 1/ε₀, as a mean over directions, is 0.0947. The longitudinal polar modes that screen most lie between 13 and 33 meV.", "Electrons, at Γ: the conductivity mass is 0.28, and α uses ⟨√m⟩² = 0.27. Summed over the polar modes, α is 1.23, and with a mean phonon of 24 meV the length √(ħ/2mω) is 24.1 Å. The polaron is bound by 29.9 meV, and its mass is 0.35.", "Holes, at Γ: the conductivity mass is 1.0, and α uses ⟨√m⟩² = 1.0, over 2 bands. Summed over the polar modes, α is 2.34, and with a mean phonon of 24 meV the length √(ħ/2mω) is 12.4 Å. The polaron is bound by 58.4 meV, and its mass is 1.9. With the band's anisotropy, the coupling adds to the polaron's mass, to first order, as α = 3.15 would in a round band. The bands' mixing, which is left out, would make the polaron heavier. By direction and band, the masses run from about 0.29 to 4.9 or more, so one mass stands for them only roughly. The band is no ellipsoid, and by a rough estimate its warping could change the polaron's mass by a tenth to a fifth. At 0.46 Å⁻¹ from this edge the band is still within 0.04 eV of it, where even the heaviest fitted mass would put it 0.17 eV away. So the band is flatter along that way than the model takes it to be, or has another valley there, and these carriers' values are rough.", "Each band within 0.12 eV of an edge is calculated out to 0.4 Å⁻¹ from it, and interpolated smoothly between the calculated directions. The conductivity mass is from the carriers' mean squared speed in those bands, by Boltzmann's weights. Their kT is set to two fifths of the phonons' energy, so that a parabolic band's current would be carried at that energy.", "For the coupling and the range of masses, a band is taken as a parabola in each direction, which understates α and the polaron's mass where it flattens further out. Where it doesn't reach the phonons' energy, the parabola is fitted where it comes nearest to that, and is rough. In the coupling, a split-off band counts by its Boltzmann factor at 300 K, or is left out if it's over 0.04 eV away and flat in some direction. A polaron's mass is the conductivity mass times the factor that Feynman's whole solution gives for the ellipsoid that best fits its band."]}, "run_times": {"this_property": ["r²SCAN+rVV10 finite-difference Γ-point phonons with their ground state (12 atoms, 81 k-points): 2.8 min on 16 vCPUs (Intel Xeon).", "r²SCAN DFPT permittivity and Born charges with their ground state (12 atoms, 81 k-points, further k-points of its own for the field's response): 53 s on 16 vCPUs (Intel Xeon).", "r²SCAN+rVV10 single point with band energies (12 atoms, 48 k-points, bands at 56 k-points): 6 s on 16 vCPUs (AMD EPYC).", "Together these used 61 vCPU-minutes."]}}